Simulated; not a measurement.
{"title": "The residual resistivity of amorphous RhAl", "composition, at.%": {"Rh": 50.0, "Al": 50.0}, "the perfect crystal": "RhAl (CsCl type), Pm-3m (221)", "series": ["The residual resistivity of amorphous Rh–Al", "The residual resistivity of RhAl (CsCl type) as it loses its order", "The residual resistivity of amorphous aluminides"], "method": "The Kubo–Greenwood formula, summed by our own script on the levels and velocities of plane-wave PAW DFT in VASP 6.6.1, in r²SCAN, PBEsol and LDA, all on structures that PBEsol relaxed at 400 eV on 2×2×2 k-points. Each method has one self-consistent run on each cell, on 8 other inequivalent k-points, at 400 eV, with a Gaussian smearing of 0.1 eV and the PBE PAW datasets Al and Rh. The runs have no spin, and no moments were tried. A periodic cell conducts perfectly by itself, so each one's conductivity, as a mean over directions, was summed with an added scattering rate η of 0.1 to 0.5 eV (a Lorentzian's half width), and fitted to 1/(ρ + aη) + cη. The result is the cells' mean ρ, and the extrapolation is our own. The atoms are at rest, so it leaves out phonons, as well as grain boundaries, surfaces, spin–orbit coupling and localisation beyond the cell.", "structures found by": "Three glasses of 140 atoms in a cube were quenched on the learned potential PET-MAD-XS, which has no spin, with every mass set to 40 u. Each random packing was held at 3200 K for 4 ps, cooled to 960 K at a fixed volume, in 5 or 20 ps, and then further at zero pressure. The learned potential PET-MAD relaxed its atoms, and PBEsol then relaxed those and its volume. That is a far faster quench than any real one, and a deposited film may be less dense, differently ordered, partly crystalline or of several phases.", "our tests": "We haven't tested the size of the glass's cell, or the speed of its quench.", "lab check": "This method missed its lab check on glasses. r²SCAN (or PBEsol, for one with moments) was off by a factor of 1.5 on average, where our limit for passing is 1.35, against the measured resistivities of 14 amorphous alloys of transition metals with Si, Al or N. It was too low for 12 of them, and sevenfold too low for the richest in Si. It also put two of Ti with Si in the wrong order, among three pairs that differ only in composition. All were of two elements, only one had N, and none had Cu, Ru, Rh, Ir, B, C, O or two transition metals.", "results": {"r²SCAN": {"the residual resistivity, in µΩ·cm": 179, "the same from each cell alone, µΩ·cm": [180, 186, 172], "the same from η of 0.2 to 0.6 eV, µΩ·cm": 181, "states at the Fermi level, per eV and atom": 0.42, "the perfect crystal's states there": 0.23, "energy over the perfect crystal, eV per atom": 0.381}, "PBEsol": {"the residual resistivity, in µΩ·cm": 175, "the same from each cell alone, µΩ·cm": [176, 181, 168], "the same from η of 0.2 to 0.6 eV, µΩ·cm": 176, "states at the Fermi level, per eV and atom": 0.45, "the perfect crystal's states there": 0.25, "energy over the perfect crystal, eV per atom": 0.366}, "LDA": {"the residual resistivity, in µΩ·cm": 173, "the same from each cell alone, µΩ·cm": [175, 179, 167], "the same from η of 0.2 to 0.6 eV, µΩ·cm": 174, "states at the Fermi level, per eV and atom": 0.45, "the perfect crystal's states there": 0.25, "energy over the perfect crystal, eV per atom": 0.37}}, "the methods' range, as % of their mean": 3, "each element's rough share of the states at the Fermi level within the atoms' spheres, in r²SCAN, %": {"Rh": 93, "Al": 7}, "the relaxed cells, in PBEsol": {"density, g/cm³": 7.69, "the perfect crystal's density, g/cm³": 8.22, "swelling over the perfect crystal with as many atoms, % by volume (unsure by 0.5 points or more)": 7.0, "shortest and typical distance from an atom of the first element to the nearest of the second, Å": {"Al–Al": [2.49, 2.69], "Al–Rh": [2.3, 2.44], "Rh–Rh": [2.59, 2.77]}}, "the first cell": {"vectors, Å": [[12.51, 0.0, 0.0], [0.0, 12.51, 0.0], [0.0, 0.0, 12.51]], "atoms, Å": [["Al", 3.25, 0.24, 4.45], ["Al", 6.86, 4.45, 6.78], ["Al", 0.97, 12.49, 10.29], ["Al", 6.91, 9.79, 12.1], ["Al", 11.34, 5.7, 3.34], ["Al", 1.86, 11.03, 2.75], ["Al", 7.88, 1.06, 1.18], ["Al", 7.61, 9.51, 2.28], ["Al", 5.0, 10.96, 2.72], ["Al", 9.66, 10.35, 6.96], ["Al", 9.29, 10.08, 10.56], ["Al", 7.69, 12.25, 11.07], ["Al", 11.25, 11.17, 4.51], ["Al", 0.54, 1.18, 5.58], ["Al", 12.19, 2.96, 3.24], ["Al", 11.21, 5.26, 6.98], ["Al", 4.07, 6.07, 2.8], ["Al", 1.89, 2.87, 7.58], ["Al", 4.95, 1.12, 11.34], ["Al", 6.68, 10.39, 4.97], ["Al", 4.72, 10.78, 10.75], ["Al", 5.25, 2.62, 5.19], ["Al", 10.4, 7.68, 4.96], ["Al", 0.28, 10.6, 7.89], ["Al", 9.15, 5.83, 1.41], ["Al", 0.28, 9.1, 10.16], ["Al", 11.56, 5.13, 11.5], ["Al", 6.69, 6.21, 2.52], ["Al", 7.63, 7.85, 5.28], ["Al", 10.27, 9.36, 2.06], ["Al", 2.74, 11.3, 6.9], ["Al", 0.8, 5.49, 1.05], ["Al", 6.91, 11.96, 7.22], ["Al", 0.65, 8.96, 1.2], ["Al", 0.51, 6.0, 9.51], ["Al", 3.45, 0.06, 9.15], ["Al", 12.2, 2.4, 11.52], ["Al", 0.48, 7.77, 7.59], ["Al", 6.99, 7.0, 11.78], ["Al", 4.43, 2.39, 8.9], ["Al", 3.35, 6.14, 11.49], ["Al", 1.27, 7.16, 3.1], ["Al", 9.39, 2.98, 12.45], ["Al", 9.67, 12.23, 2.74], ["Al", 2.79, 2.23, 12.35], ["Al", 0.56, 4.18, 5.48], ["Al", 10.38, 7.5, 11.05], ["Al", 6.74, 4.46, 11.37], ["Al", 5.14, 8.51, 6.1], ["Al", 5.21, 8.21, 1.19], ["Al", 11.11, 11.94, 12.2], ["Al", 7.76, 4.38, 4.1], ["Al", 3.48, 4.8, 4.99], ["Al", 5.54, 1.21, 2.76], ["Al", 3.41, 8.8, 3.02], ["Al", 8.22, 1.75, 9.01], ["Al", 2.56, 8.89, 11.5], ["Al", 1.03, 0.38, 0.79], ["Al", 11.17, 1.17, 8.83], ["Al", 5.33, 3.11, 0.77], ["Al", 5.3, 8.49, 8.87], ["Al", 9.55, 2.79, 2.76], ["Al", 2.98, 4.72, 9.29], ["Al", 4.06, 6.46, 7.42], ["Al", 7.93, 5.52, 9.17], ["Al", 9.96, 3.54, 9.9], ["Al", 9.2, 7.5, 7.59], ["Al", 3.01, 2.64, 2.72], ["Al", 1.55, 8.96, 5.28], ["Al", 9.46, 1.78, 6.21], ["Rh", 10.45, 5.92, 9.19], ["Rh", 6.87, 10.33, 9.74], ["Rh", 2.59, 2.59, 5.18], ["Rh", 9.85, 1.14, 10.92], ["Rh", 5.78, 5.91, 5.03], ["Rh", 4.35, 4.03, 7.12], ["Rh", 6.63, 6.89, 7.46], ["Rh", 12.2, 8.96, 3.53], ["Rh", 7.58, 1.95, 3.96], ["Rh", 3.03, 12.27, 11.66], ["Rh", 6.51, 3.52, 9.09], ["Rh", 0.91, 2.83, 1.18], ["Rh", 3.87, 10.28, 4.89], ["Rh", 5.35, 5.75, 0.48], ["Rh", 2.36, 10.4, 9.45], ["Rh", 8.85, 5.85, 5.79], ["Rh", 7.62, 3.88, 1.4], ["Rh", 7.0, 1.91, 6.75], ["Rh", 7.12, 2.09, 11.55], ["Rh", 5.69, 0.09, 5.03], ["Rh", 4.87, 10.75, 7.85], ["Rh", 11.72, 2.65, 6.92], ["Rh", 10.8, 8.85, 8.83], ["Rh", 7.43, 9.48, 7.23], ["Rh", 2.75, 7.38, 1.09], ["Rh", 11.2, 12.26, 6.77], ["Rh", 8.78, 7.42, 3.11], ["Rh", 11.04, 4.22, 1.27], ["Rh", 6.06, 0.48, 9.25], ["Rh", 9.03, 5.35, 11.57], ["Rh", 1.08, 11.34, 5.15], ["Rh", 11.72, 9.32, 6.17], ["Rh", 8.84, 11.18, 0.6], ["Rh", 8.55, 12.22, 5.42], ["Rh", 9.17, 9.86, 4.37], ["Rh", 4.94, 8.33, 11.3], ["Rh", 0.17, 6.71, 5.24], ["Rh", 8.12, 7.92, 9.83], ["Rh", 2.48, 7.45, 9.47], ["Rh", 4.41, 3.65, 11.07], ["Rh", 11.11, 9.47, 12.17], ["Rh", 10.99, 1.39, 1.23], ["Rh", 1.52, 4.75, 3.34], ["Rh", 10.91, 1.15, 4.24], ["Rh", 3.98, 1.01, 6.93], ["Rh", 11.98, 11.33, 1.98], ["Rh", 1.14, 0.92, 3.24], ["Rh", 5.91, 12.02, 0.54], ["Rh", 1.48, 4.44, 11.39], ["Rh", 3.47, 10.16, 0.87], ["Rh", 10.44, 3.9, 4.84], ["Rh", 0.55, 7.23, 11.73], ["Rh", 11.4, 11.35, 9.83], ["Rh", 8.73, 8.25, 0.35], ["Rh", 5.31, 3.86, 3.07], ["Rh", 3.48, 0.35, 1.74], ["Rh", 2.09, 2.15, 9.99], ["Rh", 2.98, 8.77, 7.29], ["Rh", 9.11, 3.75, 7.63], ["Rh", 5.82, 8.4, 3.6], ["Rh", 7.31, 11.85, 2.99], ["Rh", 11.29, 7.12, 1.29], ["Rh", 0.9, 10.74, 12.01], ["Rh", 3.17, 7.18, 4.94], ["Rh", 8.93, 11.92, 8.74], ["Rh", 1.71, 5.49, 7.28], ["Rh", 12.38, 3.66, 9.29], ["Rh", 3.12, 4.45, 1.05], ["Rh", 1.15, 0.46, 7.89], ["Rh", 5.28, 6.04, 9.73]]}, "notes_on_the_results": {"doubts": ["A glass began to crystallise in its first quench, and was cooled again faster."]}, "run_times": ["melting and quenching, on the learned potential PET-MAD-XS, 3 runs (140 atoms): 730 to 1,296 s each on 4 vCPUs (AMD EPYC, Intel Xeon).", "relaxations with the learned potential PET-MAD, and not DFT, 4 runs (140 to 212 atoms): 19 to 58 s each on 4 vCPUs (AMD EPYC, Intel Xeon).", "PBEsol relaxation, in VASP, 4 runs (140 to 212 atoms): 643 to 856 s each on 32 vCPUs (AMD EPYC, Intel Xeon).", "r²SCAN single point with optical matrix elements, in VASP, 6 runs (140 to 212 atoms): 924 to 1,841 s each on 32 vCPUs (AMD EPYC, Intel Xeon).", "PBEsol single point with optical matrix elements, in VASP, 6 runs (140 to 212 atoms): 578 to 2,042 s each on 32 vCPUs (AMD EPYC, Intel Xeon).", "LDA single point with optical matrix elements, in VASP, 6 runs (140 to 212 atoms): 618 to 1,373 s each on 32 vCPUs (AMD EPYC, Intel Xeon)."]}